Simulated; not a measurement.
{"formula": "TiNbC2", "space_group": "P4/mmm", "property": "surface energy and work function", "of": {"face": "(1 1 0)", "termination": "TiNbC2, with TiNbC2 at 2.21 Å beneath it as cut"}, "method": {"name": "r²SCAN on a slab", "program": "dft", "known_error": "In our r²SCAN tests, work functions were 0.2 eV too low on average and up to 0.7 (37 faces of 16 crystals), and five elements' mean surface energies within 21% of measurement; compounds' are untested."}, "notes": ["The surface stress is rough: in our test on one face of a metal, it went from 0.8 to 1.9 N/m with the mesh and the thickness.", "The slab is bare and stoichiometric. A learned potential (PET-OMat) chose its cut and starting positions, from which r²SCAN relaxed it. A reconstruction may have been missed, and no other thickness was tried."], "caution": "The crystal's structure or ground state is in some doubt; see the notes after the results.", "structure": {"cell": {"a": 3.123, "c": 4.401}, "sites": [["Ti", "1a", 0, 0, 0], ["Nb", "1d", 0.5, 0.5, 0.5], ["C", "1b", 0, 0, 0.5], ["C", "1c", 0.5, 0.5, 0]], "relaxed_in": "r²SCAN", "starting_structure": "a calculated one from the Open Quantum Materials Database", "slab": {"atoms": 28, "thickness_A": 15.5, "surface_cell": {"a": 4.4, "b": 4.42, "gamma": 90.0}}}, "values": {"surface_energy_J_per_m2": 1.57, "work_function_eV": 3.83, "tensile_surface_stress_averaged_over_directions_N_per_m": 3.7, "outer_atoms_move_out_from_slab_middle_A": {"Nb": -0.12, "C": 0.02, "Ti": -0.12}}, "ground_state": {"method": "r²SCAN", "program": "dft", "energy_above_hull_meV_per_atom": 7, "magnetic_order": "none"}, "notes_on_the_results": {"notes": ["The cut breaks 20.6 Ti–Nb (3.12 Å), 10.3 Nb–C (2.21 Å), 10.3 Nb–Nb (3.12 Å), 10.3 Ti–C (2.21 Å) and 10.3 Ti–Ti (3.12 Å) bonds per nm², for the two new faces together.", "The remaining notes are on the crystal's structure and ground state.", "The crystal lies 7 meV per atom above another structure of this formula, one from our own calculations in space group I4_1/amd."]}, "run_times": {"this_property": ["The learned potential PET-OMat, first guess at the structure, which DFT may not use (4 atoms): 7 s on 4 vCPUs (Intel Xeon).", "The learned potential PET-OMat, screening and relaxations of candidate slabs, 3 runs (at most 112 atoms): from 21 s (1 face) to 1.7 min (12 faces) on 16 vCPUs, summing to 2.4 min.", "r²SCAN relaxation in a fixed cell, 3 runs (cell with vacuum): from 15 s (16 atoms, 144 k-points, 5 steps) to 37 s (40 atoms, 54 k-points, 6 steps) on 16 vCPUs (AMD EPYC), summing to 70 s.", "r²SCAN single point, 3 runs: from 10 s (8 atoms, 2,457 k-points) to 29 s (40 atoms, 117 k-points, cell with vacuum) on 16 vCPUs (AMD EPYC), summing to 62 s.", "r²SCAN single point, 3 runs: from 14 s (4 atoms, 4,860 k-points) to 36 s (16 atoms, 324 k-points, cell with vacuum) on 4 vCPUs, summing to 84 s.", "Together these used 80 vCPU-minutes.", "These runs were for 3 cuts of its faces together."]}}